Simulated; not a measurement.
{"formula": "ZnZr4N3", "space_group": "P6_3/mmc", "property": "electric field gradients and quadrupole couplings", "method": {"name": "r²SCAN", "program": "dft", "known_error": "In our tests on 74 crystals, 83 quadrupole couplings of various elements lay typically 10% from the measured ones, and within 25% four times in five, though small ones can be far off."}, "notes": ["The gradients are for atoms at rest. Vzz is the tensor's principal value of largest size. A coupling is the size of eQVzz/h, for the isotope's tabulated quadrupole moment Q (Stone, IAEA, INDC(NDS)-0833, 2021). A site's number counts its element's sites in the structure's order."], "caution": "Some of these results are doubtful; see the notes after them.", "values": {"sites": {"Zn": {"Vzz_1e21_V_per_m2": -10.6, "asymmetry": 0.0, "isotope": "67Zn", "quadrupole_coupling_size_MHz": 31.2, "highest_NQR_line_MHz": 9.37}, "Zr1": {"Vzz_1e21_V_per_m2": 3.77, "asymmetry": 0.0, "isotope": "91Zr", "quadrupole_coupling_size_MHz": 16.0, "highest_NQR_line_MHz": 4.81}, "Zr2": {"Vzz_1e21_V_per_m2": 0.14, "asymmetry": 0.0, "isotope": "91Zr", "quadrupole_coupling_size_MHz": 0.593, "highest_NQR_line_MHz": 0.178}, "N1": {"Vzz_1e21_V_per_m2": -0.45, "asymmetry": 0.0, "Vzz_axis": "along c", "isotope": "14N", "quadrupole_coupling_size_MHz": 0.223, "highest_NQR_line_MHz": 0.167}, "N2": {"Vzz_1e21_V_per_m2": -0.08, "asymmetry": 0.0, "Vzz_axis": "along c", "isotope": "14N", "quadrupole_coupling_size_MHz": 0.04, "highest_NQR_line_MHz": 0.03}}}, "structure": {"cell": {"a": 3.258, "c": 24.582}, "sites": [["Zn", "2c", "1/3", "2/3", 0.25], ["Zr", "4e", 0, 0, 0.1584], ["Zr", "4f", "1/3", "2/3", 0.0554], ["N", "2a", 0, 0, 0], ["N", "4f", "1/3", "2/3", 0.6074]], "relaxed_in": "r²SCAN", "starting_structure": "a calculated one from the Open Quantum Materials Database"}, "ground_state": {"method": "r²SCAN", "program": "dft", "energy_above_hull_meV_per_atom": 62, "magnetic_order": "none"}, "notes_on_the_results": {"notes": ["By Löwdin's projections, N1's p orbital along the axis of Vzz holds 1.44 electrons, and the two across it 1.43 each on average; N2's p orbital along the axis of Vzz holds 1.41 electrons, and the two across it 1.41 each on average. These counts move charge from anions to cations, so they compare only between sites with like neighbours, and to about 0.03 electron. In our tests an imbalance of under 0.2 electron followed the gradient poorly.", "At Zn, Zr1 and Zr2, a coarser mesh of k-points may change the gradient by up to a quarter, or by 0.04 × 10²¹ V/m² where it is small."]}, "run_times": {"this_property": ["r²SCAN single point with electric field gradients (16 atoms, 1,089 k-points): 10 s on 16 vCPUs (AMD EPYC).", "r²SCAN single point with electric field gradients (16 atoms, 450 k-points): 30 s on 4 vCPUs (AMD EPYC).", "r²SCAN single point (16 atoms, 450 k-points): 35 s on 4 vCPUs (AMD EPYC).", "Together these used 7.0 vCPU-minutes."]}}